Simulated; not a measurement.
{"formula": "Dy", "space_group": "P6_3/mmc", "property": "sound speeds, the Debye temperature, and rough estimates of the thermal conductivity", "method": {"name": "Christoffel's equation for sound, starting from the crystal as relaxed in BEEF-vdW", "program": "VASP 6.6.1", "run_in": "BEEF-vdW", "by_quantity": ["Debye temperature, longitudinal speed of sound, transverse speed of sound: BEEF-vdW, from the elastic constants"], "in_general": "The elastic constants, from strained cells in the ground state's own method, give the speeds and the Debye temperature. Cahill's model gives the conductivity of a glass, and Slack's formula a rough one for the crystal, with no scattering calculated and the anharmonicity guessed from Poisson's ratio. In our test on 51 measured crystals, with r²SCAN's elastic constants, Slack's was typically off by a factor of 2.6, either way. The ground state's own program gives the stresses. Our own scripts fit the elastic constants to them, and apply the published formulas.", "caveats": ["Our PAW files hold the 4f electrons of Dy in the core, as those of a trivalent ion, so its 4f moments and levels are left out unless a method treats that shell by name."]}, "structure": {"cell": {"a": 3.611, "c": 5.628}, "sites": [["Dy", "2c", "1/3", "2/3", 0.25]], "relaxed_in": "BEEF-vdW", "starting_structure": "a measured one from the Crystallography Open Database"}, "values": {"longitudinal_sound_speed_of_a_polycrystal_in_km/s": 3.0, "shear_sound_speed_of_a_polycrystal_in_km/s": 1.73, "Debye_mean_of_the_sound_speeds_in_km/s": 1.92, "highest_sound_speed_in_any_direction_in_km/s": 3.2, "lowest_sound_speed_in_any_direction_in_km/s": 1.72, "acoustic_impedance_of_a_polycrystal_in_MRayl": 25.5, "Debye_temperature_from_the_elastic_constants_in_K": 181, "least_lattice_thermal_conductivity_at_300_K_by_Cahill's_model_in_W/(m_K)": 0.35, "lattice_thermal_conductivity_at_300_K_by_Slack's_formula_in_W/(m_K)": null}, "notes_on_the_results": {"notes": ["Sound, from the elastic constants by VASP's BEEF-vdW: in a polycrystal 3.00 km/s lengthwise and 1.73 in shear, from a bulk modulus of 42.4 GPa, a shear modulus of 25.6 GPa and a density of 8.49 g/cm³. Its acoustic impedance is 25.5 MRayl.", "The three waves' speeds in km/s are 2.93, 1.72 and 1.72 along a; 3.20, 1.72 and 1.72 along c. Over all directions they range from 1.72 to 3.20.", "Debye temperature: 181 K, from a mean speed of 1.92 km/s, which is over the single crystal's directions and weights the slowest waves most.", "Cahill's model gives 0.35 W/(m K) at 300 K for the conductivity that its lattice would have as a glass, which is roughly the least that it could have.", "In BEEF-vdW it is a metal, whose electrons carry and scatter heat, so Slack's estimate is left out."]}, "run_times": {"this_calculation": ["The learned potential PET-OMat, finite-difference Hessian to precondition DFT's relaxation, 4 runs (2 atoms): 1 to 12 s each on 4 vCPUs (AMD EPYC), summing to 26 s.", "VASP, BEEF-vdW relaxation in a fixed cell for the elastic constants, 4 runs (2 atoms, 7,935 k-points): from 69 s (1 step) to 5.6 min (3 steps) on 16 vCPUs, summing to 12 min.", "Together these used 3.3 vCPU-hours."]}}